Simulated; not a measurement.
{"material": "amorphous Sc₀.₆B₀.₄O₁.₅ on 4H-SiC", "family": "amorphous insulators on GaN and silicon carbide", "design": {"channel": "4H-SiC", "host": "Sc", "guest": "B", "share": 0.4, "nitrogen": 0}, "what": "one periodic stack of amorphous Sc₀.₆B₀.₄O₁.₅ and 4H-SiC(0001), with two interfaces", "formula": "Sc25B17C120H24O75Si120", "method": "Quenched from the melt with the learned potential PET-MAD, and partly relaxed in r²SCAN with the channel's inner planes held. The barriers use this stack's line-up, HSE06 edges for the channel, and dielectric-dependent PBE0 edges for the vibrating glass. The channel is two mirrored halves, whose backs are capped with hydrogen and face each other across a gap.", "check_against_measurements": {"summary": "Barriers for holes were compared with 18 photoemission values from three groups, mostly of simple oxides on GaN. A change of insulator within one group's values was 0.63 eV off, against 1.03 eV for predicting no change, but among the metal oxides alone it was hardly better than predicting no change. Barriers for electrons failed the same check (1.6 eV off, no better than no change), and oxynitrides, the interface's own dipole and the other properties are unchecked.", "properties": {"barrier for holes": {"bar": "missed, with an error in a change of 0.63 eV, where 0.5 was allowed and predicting no change gives 1.03", "least_change_taken_as_resolved": "0.65 eV"}}, "failed": {"barrier for electrons": "an error in a change of 1.63 eV, against a bar of 0.50 and 1.60 for predicting no change"}}, "known_limit": "Against 12 measured cases on GaN and SiC, ten of this method's conduction edges were within about 0.8 eV, as often high as low. MgO's was about 3 eV too low, and that of an oxide of Al and Ti 1.5 eV too high. So a change in the barrier for electrons between insulators was no better than predicting none.", "caveats": ["By our own rule, a cell is partly crystallised if its cations' strongest Bragg peak is over half a perfect crystal's. Glassy ones have 0.15 to 0.4 of it, and some lie between.", "The hybrid's gaps of these glasses can miss those of real films by about 2 eV either way. Silica's is 9.9 eV against a measured 8.9 (Afanas'ev and Stesmans, 2000), and MgO's barriers on GaN are 2.3 eV for holes and 0.1 for electrons, against a measured 1.2 and 2.8 (Supardan and colleagues, 2019)."], "quench_ps": 13.8, "partly_crystallised": false, "strongest_bragg_peak_of_the_cations": 0.221, "barriers_ev": {"electrons": 0.796, "holes": 3.063}, "r2scan_gap_at_one_k_point_ev": 2.331, "largest_force_left_ev_angstrom": 0.058, "structure_from_learned_potential": {"lattice_angstrom": [[9.228, 5.328, 0.0], [-9.228, 5.328, 0.0], [0.0, 0.0, 43.814]], "sites_fractional": [["Si", 0.9978, 0.4966, 0.6273], ["Si", 0.1655, 0.8305, 0.6261], ["Si", 0.001, 0.0033, 0.6236], ["Si", 0.1701, 0.3344, 0.6259], ["Si", 0.332, 0.6634, 0.6266], ["Si", 0.3316, 0.1635, 0.6236], ["Si", 0.4975, 0.4977, 0.6276], ["Si", 0.6661, 0.8346, 0.6262], ["Si", 0.4942, 0.9953, 0.6254], ["Si", 0.6604, 0.3307, 0.6256], ["Si", 0.8337, 0.6687, 0.626], ["Si", 0.8321, 0.1664, 0.6264], ["C", 0.1634, 0.662, 0.6118], ["C", 0.3307, 0.9959, 0.6102], ["C", 0.1669, 0.1682, 0.6102], ["C", 0.3342, 0.4995, 0.6113], ["C", 0.4982, 0.8312, 0.6112], ["C", 0.4987, 0.3338, 0.6108], ["C", 0.6661, 0.666, 0.6127], ["C", 0.8325, 0.0011, 0.6109], ["C", 0.6639, 0.1649, 0.6121], ["C", 0.8316, 0.4994, 0.6127], ["C", 0.9991, 0.8333, 0.6116], ["C", 0.9998, 0.3321, 0.6122], ["Si", 0.166, 0.6654, 0.5687], ["Si", 0.3329, 0.9988, 0.5678], ["Si", 0.1667, 0.1674, 0.5676], ["Si", 0.3337, 0.5, 0.5684], ["Si", 0.4994, 0.8328, 0.5684], ["Si", 0.5, 0.3339, 0.5681], ["Si", 0.6662, 0.6663, 0.5688], ["Si", 0.8329, 0.0004, 0.568], ["Si", 0.666, 0.1662, 0.5685], ["Si", 0.8332, 0.5, 0.5687], ["Si", 0.9998, 0.833, 0.5682], ["Si", 0.0002, 0.3334, 0.5686], ["C", 0.1667, 0.5, 0.5538], ["C", 0.3333, 0.8333, 0.5538], ["C", 0.1667, 1.0, 0.5538], ["C", 0.3333, 0.3333, 0.5538], ["C", 0.5, 0.6667, 0.5538], ["C", 0.5, 0.1667, 0.5538], ["C", 0.6667, 0.5, 0.5538], ["C", 0.8333, 0.8333, 0.5538], ["C", 0.6667, 1.0, 0.5538], ["C", 0.8333, 0.3333, 0.5538], ["C", 0.0, 0.6667, 0.5538], ["C", 0.0, 0.1667, 0.5538], ["Si", 0.1667, 0.5, 0.5105], ["Si", 0.3333, 0.8333, 0.5105], ["Si", 0.1667, 1.0, 0.5105], ["Si", 0.3333, 0.3333, 0.5105], ["Si", 0.5, 0.6667, 0.5105], ["Si", 0.5, 0.1667, 0.5105], ["Si", 0.6667, 0.5, 0.5105], ["Si", 0.8333, 0.8333, 0.5105], ["Si", 0.6667, 1.0, 0.5105], ["Si", 0.8333, 0.3333, 0.5105], ["Si", 0.0, 0.6667, 0.5105], ["Si", 0.0, 0.1667, 0.5105], ["C", 0.1667, 0.6667, 0.4961], ["C", 0.3333, 0.0, 0.4961], ["C", 0.1667, 0.1667, 0.4961], ["C", 0.3333, 0.5, 0.4961], ["C", 0.5, 0.8333, 0.4961], ["C", 0.5, 0.3333, 0.4961], ["C", 0.6667, 0.6667, 0.4961], ["C", 0.8333, 0.0, 0.4961], ["C", 0.6667, 0.1667, 0.4961], ["C", 0.8333, 0.5, 0.4961], ["C", 0.0, 0.8333, 0.4961], ["C", 0.0, 0.3333, 0.4961], ["Si", 0.1667, 0.6667, 0.4531], ["Si", 0.3333, 0.0, 0.4531], ["Si", 0.1667, 0.1667, 0.4531], ["Si", 0.3333, 0.5, 0.4531], ["Si", 0.5, 0.8333, 0.4531], ["Si", 0.5, 0.3333, 0.4531], ["Si", 0.6667, 0.6667, 0.4531], ["Si", 0.8333, 0.0, 0.4531], ["Si", 0.6667, 0.1667, 0.4531], ["Si", 0.8333, 0.5, 0.4531], ["Si", 0.0, 0.8333, 0.4531], ["Si", 0.0, 0.3333, 0.4531], ["C", 1.0, 0.5, 0.4388], ["C", 0.1667, 0.8333, 0.4388], ["C", 0.0, 0.0, 0.4388], ["C", 0.1667, 0.3333, 0.4388], ["C", 0.3333, 0.6667, 0.4388], ["C", 0.3333, 0.1667, 0.4388], ["C", 0.5, 0.5, 0.4388], ["C", 0.6667, 0.8333, 0.4388], ["C", 0.5, 1.0, 0.4388], ["C", 0.6667, 0.3333, 0.4388], ["C", 0.8333, 0.6667, 0.4388], ["C", 0.8333, 0.1667, 0.4388], ["Si", 1.0, 0.5, 0.3956], ["Si", 0.1667, 0.8333, 0.3956], ["Si", 0.0, 0.0, 0.3956], ["Si", 0.1667, 0.3333, 0.3956], ["Si", 0.3333, 0.6667, 0.3956], ["Si", 0.3333, 0.1667, 0.3956], ["Si", 0.5, 0.5, 0.3956], ["Si", 0.6667, 0.8333, 0.3956], ["Si", 0.5, 1.0, 0.3956], ["Si", 0.6667, 0.3333, 0.3956], ["Si", 0.8333, 0.6667, 0.3956], ["Si", 0.8333, 0.1667, 0.3956], ["C", 0.1667, 0.6667, 0.3812], ["C", 0.3333, 0.0, 0.3812], ["C", 0.1667, 0.1667, 0.3812], ["C", 0.3333, 0.5, 0.3812], ["C", 0.5, 0.8333, 0.3812], ["C", 0.5, 0.3333, 0.3812], ["C", 0.6667, 0.6667, 0.3812], ["C", 0.8333, 0.0, 0.3812], ["C", 0.6667, 0.1667, 0.3812], ["C", 0.8333, 0.5, 0.3812], ["C", 0.0, 0.8333, 0.3812], ["C", 0.0, 0.3333, 0.3812], ["H", 0.1667, 0.6667, 0.3568], ["H", 0.3333, 0.0, 0.3568], ["H", 0.1667, 0.1667, 0.3568], ["H", 0.3333, 0.5, 0.3568], ["H", 0.5, 0.8333, 0.3568], ["H", 0.5, 0.3333, 0.3568], ["H", 0.6667, 0.6667, 0.3568], ["H", 0.8333, 0.0, 0.3568], ["H", 0.6667, 0.1667, 0.3568], ["H", 0.8333, 0.5, 0.3568], ["H", 0.0, 0.8333, 0.3568], ["H", 0.0, 0.3333, 0.3568], ["Si", 0.9989, 0.5024, 0.9994], ["Si", 0.1664, 0.836, 0.9993], ["Si", 0.9996, 0.0006, 0.0006], ["Si", 0.1652, 0.3385, 0.0001], ["Si", 0.3301, 0.6694, 0.999], ["Si", 0.3314, 0.1699, 0.9996], ["Si", 0.5012, 0.5033, 0.0031], ["Si", 0.6655, 0.8346, 0.9998], ["Si", 0.5017, 0.0081, 0.999], ["Si", 0.6664, 0.3368, 0.9996], ["Si", 0.8346, 0.6706, 0.999], ["Si", 0.8373, 0.1706, 0.9997], ["C", 0.1657, 0.6697, 0.0141], ["C", 0.3333, 0.0026, 0.0137], ["C", 0.165, 0.1702, 0.0139], ["C", 0.3322, 0.5041, 0.0143], ["C", 0.4988, 0.837, 0.0129], ["C", 0.499, 0.3342, 0.0151], ["C", 0.6694, 0.6715, 0.0148], ["C", 0.8325, 0.0007, 0.0139], ["C", 0.669, 0.17, 0.0137], ["C", 0.8326, 0.5031, 0.0136], ["C", 0.0011, 0.8355, 0.0144], ["C", 0.9997, 0.3366, 0.0148], ["Si", 0.1665, 0.6673, 0.0572], ["Si", 0.3334, 0.0002, 0.0571], ["Si", 0.1664, 0.1673, 0.0573], ["Si", 0.3325, 0.5007, 0.0575], ["Si", 0.4996, 0.834, 0.0569], ["Si", 0.4999, 0.333, 0.0577], ["Si", 0.6679, 0.668, 0.0577], ["Si", 0.8331, 1.0, 0.0573], ["Si", 0.6671, 0.1672, 0.0571], ["Si", 0.8332, 0.5006, 0.057], ["Si", 0.0003, 0.8334, 0.0574], ["Si", 0.9998, 0.3339, 0.0575], ["C", 0.1667, 0.5, 0.0717], ["C", 0.3333, 0.8333, 0.0717], ["C", 0.1667, 1.0, 0.0717], ["C", 0.3333, 0.3333, 0.0717], ["C", 0.5, 0.6667, 0.0717], ["C", 0.5, 0.1667, 0.0717], ["C", 0.6667, 0.5, 0.0717], ["C", 0.8333, 0.8333, 0.0717], ["C", 0.6667, 1.0, 0.0717], ["C", 0.8333, 0.3333, 0.0717], ["C", 0.0, 0.6667, 0.0717], ["C", 0.0, 0.1667, 0.0717], ["Si", 0.1667, 0.5, 0.1149], ["Si", 0.3333, 0.8333, 0.1149], ["Si", 0.1667, 1.0, 0.1149], ["Si", 0.3333, 0.3333, 0.1149], ["Si", 0.5, 0.6667, 0.1149], ["Si", 0.5, 0.1667, 0.1149], ["Si", 0.6667, 0.5, 0.1149], ["Si", 0.8333, 0.8333, 0.1149], ["Si", 0.6667, 1.0, 0.1149], ["Si", 0.8333, 0.3333, 0.1149], ["Si", 0.0, 0.6667, 0.1149], ["Si", 0.0, 0.1667, 0.1149], ["C", 0.1667, 0.6667, 0.1293], ["C", 0.3333, 0.0, 0.1293], ["C", 0.1667, 0.1667, 0.1293], ["C", 0.3333, 0.5, 0.1293], ["C", 0.5, 0.8333, 0.1293], ["C", 0.5, 0.3333, 0.1293], ["C", 0.6667, 0.6667, 0.1293], ["C", 0.8333, 0.0, 0.1293], ["C", 0.6667, 0.1667, 0.1293], ["C", 0.8333, 0.5, 0.1293], ["C", 0.0, 0.8333, 0.1293], ["C", 0.0, 0.3333, 0.1293], ["Si", 0.1667, 0.6667, 0.1724], ["Si", 0.3333, 0.0, 0.1724], ["Si", 0.1667, 0.1667, 0.1724], ["Si", 0.3333, 0.5, 0.1724], ["Si", 0.5, 0.8333, 0.1724], ["Si", 0.5, 0.3333, 0.1724], ["Si", 0.6667, 0.6667, 0.1724], ["Si", 0.8333, 0.0, 0.1724], ["Si", 0.6667, 0.1667, 0.1724], ["Si", 0.8333, 0.5, 0.1724], ["Si", 0.0, 0.8333, 0.1724], ["Si", 0.0, 0.3333, 0.1724], ["C", 1.0, 0.5, 0.1866], ["C", 0.1667, 0.8333, 0.1866], ["C", 0.0, 0.0, 0.1866], ["C", 0.1667, 0.3333, 0.1866], ["C", 0.3333, 0.6667, 0.1866], ["C", 0.3333, 0.1667, 0.1866], ["C", 0.5, 0.5, 0.1866], ["C", 0.6667, 0.8333, 0.1866], ["C", 0.5, 1.0, 0.1866], ["C", 0.6667, 0.3333, 0.1866], ["C", 0.8333, 0.6667, 0.1866], ["C", 0.8333, 0.1667, 0.1866], ["Si", 1.0, 0.5, 0.2299], ["Si", 0.1667, 0.8333, 0.2299], ["Si", 0.0, 0.0, 0.2299], ["Si", 0.1667, 0.3333, 0.2299], ["Si", 0.3333, 0.6667, 0.2299], ["Si", 0.3333, 0.1667, 0.2299], ["Si", 0.5, 0.5, 0.2299], ["Si", 0.6667, 0.8333, 0.2299], ["Si", 0.5, 1.0, 0.2299], ["Si", 0.6667, 0.3333, 0.2299], ["Si", 0.8333, 0.6667, 0.2299], ["Si", 0.8333, 0.1667, 0.2299], ["C", 0.1667, 0.6667, 0.2443], ["C", 0.3333, 0.0, 0.2443], ["C", 0.1667, 0.1667, 0.2443], ["C", 0.3333, 0.5, 0.2443], ["C", 0.5, 0.8333, 0.2443], ["C", 0.5, 0.3333, 0.2443], ["C", 0.6667, 0.6667, 0.2443], ["C", 0.8333, 0.0, 0.2443], ["C", 0.6667, 0.1667, 0.2443], ["C", 0.8333, 0.5, 0.2443], ["C", 0.0, 0.8333, 0.2443], ["C", 0.0, 0.3333, 0.2443], ["H", 0.1667, 0.6667, 0.2687], ["H", 0.3333, 0.0, 0.2687], ["H", 0.1667, 0.1667, 0.2687], ["H", 0.3333, 0.5, 0.2687], ["H", 0.5, 0.8333, 0.2687], ["H", 0.5, 0.3333, 0.2687], ["H", 0.6667, 0.6667, 0.2687], ["H", 0.8333, 0.0, 0.2687], ["H", 0.6667, 0.1667, 0.2687], ["H", 0.8333, 0.5, 0.2687], ["H", 0.0, 0.8333, 0.2687], ["H", 0.0, 0.3333, 0.2687], ["B", 0.5133, 0.527, 0.9368], ["Sc", 0.8898, 0.1859, 0.8116], ["O", 0.6619, 0.8371, 0.9618], ["Sc", 0.3554, 0.4597, 0.6989], ["O", 0.0229, 0.1831, 0.8433], ["O", 0.976, 0.419, 0.8948], ["O", 0.5809, 0.5893, 0.7906], ["O", 0.5897, 0.3339, 0.859], ["Sc", 0.023, 0.3256, 0.6914], ["Sc", 0.3793, 0.194, 0.8037], ["O", 0.3311, 0.6623, 0.6636], ["O", 0.9746, 0.1068, 0.7085], ["O", 0.9099, 0.3886, 0.7267], ["O", 0.8035, 0.6175, 0.7164], ["O", 0.1909, 0.5312, 0.8442], ["O", 0.6747, 0.8512, 0.6628], ["B", 0.8389, 0.6934, 0.8661], ["O", 0.0102, 0.0187, 0.6606], ["O", 0.8465, 0.7692, 0.7723], ["O", 0.7523, 0.6895, 0.8419], ["B", 0.5304, 0.6219, 0.764], ["O", 0.3144, 0.9988, 0.906], ["O", 0.5277, 0.776, 0.8281], ["Sc", 0.0523, 0.1708, 0.9345], ["Sc", 0.1303, 0.4958, 0.9321], ["O", 0.2545, 0.0203, 0.8327], ["O", 0.0004, 0.9959, 0.9626], ["O", 0.4686, 0.4009, 0.9207], ["O", 0.1341, 0.9984, 0.7352], ["O", 0.1995, 0.683, 0.9075], ["Sc", 0.6988, 0.0766, 0.9299], ["O", 0.555, 0.7638, 0.7655], ["Sc", 0.0841, 0.6052, 0.8706], ["O", 0.3339, 0.1566, 0.6598], ["Sc", 0.3075, 0.8061, 0.6893], ["B", 0.8769, 0.3156, 0.755], ["O", 0.6553, 0.3308, 0.9627], ["O", 0.634, 0.3469, 0.7309], ["O", 0.742, 0.9715, 0.8447], ["O", 0.1881, 0.4799, 0.7176], ["O", 0.2569, 0.656, 0.7792], ["B", 0.1633, 0.8803, 0.8237], ["O", 0.8937, 0.8602, 0.7023], ["O", 0.8753, 0.5857, 0.8696], ["O", 0.333, 0.994, 0.7146], ["O", 0.1575, 0.3451, 0.9625], ["Sc", 0.6596, 0.9935, 0.6887], ["O", 0.5042, 0.0236, 0.9608], ["B", 0.9614, 0.0006, 0.6888], ["O", 0.3266, 0.1785, 0.763], ["Sc", 0.4628, 0.1043, 0.8644], ["O", 0.9801, 0.337, 0.7753], ["O", 0.1772, 0.3432, 0.6636], ["O", 0.474, 0.8202, 0.7176], ["O", 0.165, 0.8389, 0.961], ["Sc", 0.7067, 0.5249, 0.7608], ["O", 0.6308, 0.1886, 0.9031], ["O", 0.871, 0.0824, 0.9074], ["Sc", 0.7175, 0.8115, 0.8063], ["Sc", 0.3379, 0.8429, 0.9338], ["Sc", 0.5534, 0.4791, 0.8367], ["O", 0.0058, 0.5028, 0.9626], ["O", 0.5063, 0.9434, 0.8602], ["Sc", 0.3125, 0.7061, 0.8194], ["O", 0.6498, 0.3283, 0.6637], ["O", 0.9778, 0.4752, 0.6655], ["O", 0.8386, 0.6625, 0.665], ["O", 0.8509, 0.1681, 0.9624], ["O", 0.3408, 0.2096, 0.8878], ["O", 0.6346, 0.3795, 0.8006], ["O", 0.487, 0.9879, 0.6635], ["O", 0.3477, 0.3459, 0.8202], ["O", 0.7841, 0.2936, 0.8298], ["B", 0.5754, 0.8393, 0.7377], ["O", 0.2147, 0.338, 0.9032], ["B", 0.655, 0.2764, 0.8165], ["Sc", 0.9173, 0.0089, 0.872], ["O", 0.8312, 0.1683, 0.6643], ["B", 0.954, 0.7388, 0.7831], ["B", 0.5892, 0.9005, 0.846], ["O", 0.1744, 0.7709, 0.8375], ["Sc", 0.7784, 0.359, 0.8757], ["O", 0.5107, 0.5165, 0.9668], ["B", 0.8444, 0.7187, 0.6939], ["Sc", 0.4951, 0.2223, 0.9356], ["Sc", 0.9082, 0.9659, 0.7468], ["B", 0.3613, 0.3629, 0.8963], ["O", 0.5326, 0.1398, 0.8178], ["O", 0.3199, 0.672, 0.9612], ["O", 0.8933, 0.8057, 0.8867], ["Sc", 0.8069, 0.4573, 0.6916], ["O", 0.8528, 0.0129, 0.7873], ["O", 0.5066, 0.5432, 0.7388], ["O", 0.7318, 0.2262, 0.7617], ["O", 0.5429, 0.8678, 0.9198], ["O", 0.105, 0.0356, 0.907], ["Sc", 0.1131, 0.5756, 0.749], ["B", 0.2587, 0.1504, 0.7363], ["Sc", 0.4603, 0.1851, 0.6922], ["O", 0.9325, 0.607, 0.7752], ["O", 0.846, 0.6881, 0.9619], ["B", 0.1976, 0.9131, 0.7262], ["O", 0.7161, 0.9374, 0.731], ["O", 0.4207, 0.4631, 0.8719], ["Sc", 0.2186, 0.365, 0.8518], ["O", 0.1424, 0.7662, 0.7272], ["O", 0.1664, 0.8215, 0.6626], ["O", 0.0595, 0.8488, 0.8012], ["O", 0.49, 0.4919, 0.6647], ["O", 0.6215, 0.1391, 0.7128], ["B", 0.5799, 0.7807, 0.9356], ["Sc", 0.9937, 0.8327, 0.936], ["B", 0.6572, 0.232, 0.7357], ["O", 0.3293, 0.1704, 0.9627], ["O", 0.3058, 0.2474, 0.7133], ["O", 0.5497, 0.6528, 0.9222], ["B", 0.2456, 0.0776, 0.9007]]}, "structure_after_r2scan": {"lattice_angstrom": [[9.228, 5.328, 0.0], [-9.228, 5.328, 0.0], [0.0, 0.0, 43.814]], "sites_fractional": [["Si", 0.9995, 0.4957, 0.627], ["Si", 0.1681, 0.8303, 0.6262], ["Si", 0.0027, 0.0021, 0.6235], ["Si", 0.1721, 0.3336, 0.6255], ["Si", 0.3338, 0.6632, 0.6261], ["Si", 0.3337, 0.1631, 0.6236], ["Si", 0.4991, 0.4972, 0.6272], ["Si", 0.668, 0.8337, 0.6259], ["Si", 0.497, 0.9954, 0.6253], ["Si", 0.6625, 0.3303, 0.6256], ["Si", 0.835, 0.6678, 0.6261], ["Si", 0.8346, 0.1655, 0.6263], ["C", 0.1649, 0.6619, 0.6118], ["C", 0.3328, 0.9958, 0.6103], ["C", 0.1686, 0.1671, 0.6103], ["C", 0.3357, 0.4992, 0.6112], ["C", 0.5001, 0.8312, 0.6113], ["C", 0.5004, 0.3332, 0.6108], ["C", 0.6676, 0.6653, 0.6127], ["C", 0.8344, 0.0002, 0.6109], ["C", 0.6664, 0.1648, 0.6122], ["C", 0.8332, 0.4989, 0.6128], ["C", 0.0009, 0.8325, 0.6119], ["C", 0.0016, 0.3317, 0.6121], ["Si", 0.1662, 0.6654, 0.5686], ["Si", 0.3332, 0.9987, 0.5678], ["Si", 0.1671, 0.1673, 0.5677], ["Si", 0.3339, 0.4999, 0.5683], ["Si", 0.4997, 0.8328, 0.5683], ["Si", 0.5002, 0.3337, 0.5681], ["Si", 0.6666, 0.6662, 0.5687], ["Si", 0.8332, 0.0003, 0.568], ["Si", 0.6663, 0.166, 0.5685], ["Si", 0.8334, 0.4999, 0.5686], ["Si", 0.0, 0.8328, 0.5683], ["Si", 0.0005, 0.3332, 0.5685], ["C", 0.1667, 0.5, 0.5538], ["C", 0.3333, 0.8333, 0.5538], ["C", 0.1667, 1.0, 0.5538], ["C", 0.3333, 0.3333, 0.5538], ["C", 0.5, 0.6667, 0.5538], ["C", 0.5, 0.1667, 0.5538], ["C", 0.6667, 0.5, 0.5538], ["C", 0.8333, 0.8333, 0.5538], ["C", 0.6667, 1.0, 0.5538], ["C", 0.8333, 0.3333, 0.5538], ["C", 0.0, 0.6667, 0.5538], ["C", 0.0, 0.1667, 0.5538], ["Si", 0.1667, 0.5, 0.5105], ["Si", 0.3333, 0.8333, 0.5105], ["Si", 0.1667, 1.0, 0.5105], ["Si", 0.3333, 0.3333, 0.5105], ["Si", 0.5, 0.6667, 0.5105], ["Si", 0.5, 0.1667, 0.5105], ["Si", 0.6667, 0.5, 0.5105], ["Si", 0.8333, 0.8333, 0.5105], ["Si", 0.6667, 1.0, 0.5105], ["Si", 0.8333, 0.3333, 0.5105], ["Si", 0.0, 0.6667, 0.5105], ["Si", 0.0, 0.1667, 0.5105], ["C", 0.1667, 0.6667, 0.4961], ["C", 0.3333, 0.0, 0.4961], ["C", 0.1667, 0.1667, 0.4961], ["C", 0.3333, 0.5, 0.4961], ["C", 0.5, 0.8333, 0.4961], ["C", 0.5, 0.3333, 0.4961], ["C", 0.6667, 0.6667, 0.4961], ["C", 0.8333, 0.0, 0.4961], ["C", 0.6667, 0.1667, 0.4961], ["C", 0.8333, 0.5, 0.4961], ["C", 0.0, 0.8333, 0.4961], ["C", 0.0, 0.3333, 0.4961], ["Si", 0.1667, 0.6667, 0.4531], ["Si", 0.3333, 0.0, 0.4531], ["Si", 0.1667, 0.1667, 0.4531], ["Si", 0.3333, 0.5, 0.4531], ["Si", 0.5, 0.8333, 0.4531], ["Si", 0.5, 0.3333, 0.4531], ["Si", 0.6667, 0.6667, 0.4531], ["Si", 0.8333, 0.0, 0.4531], ["Si", 0.6667, 0.1667, 0.4531], ["Si", 0.8333, 0.5, 0.4531], ["Si", 0.0, 0.8333, 0.4531], ["Si", 0.0, 0.3333, 0.4531], ["C", 1.0, 0.5, 0.4388], ["C", 0.1667, 0.8333, 0.4388], ["C", 0.0, 0.0, 0.4388], ["C", 0.1667, 0.3333, 0.4388], ["C", 0.3333, 0.6667, 0.4388], ["C", 0.3333, 0.1667, 0.4388], ["C", 0.5, 0.5, 0.4388], ["C", 0.6667, 0.8333, 0.4388], ["C", 0.5, 1.0, 0.4388], ["C", 0.6667, 0.3333, 0.4388], ["C", 0.8333, 0.6667, 0.4388], ["C", 0.8333, 0.1667, 0.4388], ["Si", 1.0, 0.5, 0.3956], ["Si", 0.1667, 0.8333, 0.3956], ["Si", 0.0, 0.0, 0.3956], ["Si", 0.1667, 0.3333, 0.3956], ["Si", 0.3333, 0.6667, 0.3956], ["Si", 0.3333, 0.1667, 0.3956], ["Si", 0.5, 0.5, 0.3956], ["Si", 0.6667, 0.8333, 0.3956], ["Si", 0.5, 1.0, 0.3956], ["Si", 0.6667, 0.3333, 0.3956], ["Si", 0.8333, 0.6667, 0.3956], ["Si", 0.8333, 0.1667, 0.3956], ["C", 0.1667, 0.6667, 0.3812], ["C", 0.3333, 0.0, 0.3812], ["C", 0.1667, 0.1667, 0.3812], ["C", 0.3333, 0.5, 0.3812], ["C", 0.5, 0.8333, 0.3812], ["C", 0.5, 0.3333, 0.3812], ["C", 0.6667, 0.6667, 0.3812], ["C", 0.8333, 0.0, 0.3812], ["C", 0.6667, 0.1667, 0.3812], ["C", 0.8333, 0.5, 0.3812], ["C", 0.0, 0.8333, 0.3812], ["C", 0.0, 0.3333, 0.3812], ["H", 0.1667, 0.6667, 0.3568], ["H", 0.3333, 0.0, 0.3568], ["H", 0.1667, 0.1667, 0.3568], ["H", 0.3333, 0.5, 0.3568], ["H", 0.5, 0.8333, 0.3568], ["H", 0.5, 0.3333, 0.3568], ["H", 0.6667, 0.6667, 0.3568], ["H", 0.8333, 0.0, 0.3568], ["H", 0.6667, 0.1667, 0.3568], ["H", 0.8333, 0.5, 0.3568], ["H", 0.0, 0.8333, 0.3568], ["H", 0.0, 0.3333, 0.3568], ["Si", 0.9974, 0.5011, 1.0], ["Si", 0.1662, 0.8338, 0.9991], ["Si", 0.9991, 0.9985, 0.0001], ["Si", 0.1632, 0.3356, 0.0002], ["Si", 0.3295, 0.666, 0.9996], ["Si", 0.3307, 0.1685, 0.9988], ["Si", 0.4985, 0.5007, 0.0023], ["Si", 0.6655, 0.8336, 0.9997], ["Si", 0.5015, 0.0062, 0.9991], ["Si", 0.6658, 0.3352, 0.9999], ["Si", 0.8334, 0.6683, 0.9991], ["Si", 0.8341, 0.1694, 0.0003], ["C", 0.1654, 0.6682, 0.0142], ["C", 0.3328, 0.0018, 0.0132], ["C", 0.1645, 0.168, 0.0135], ["C", 0.3309, 0.501, 0.0144], ["C", 0.4987, 0.8353, 0.0127], ["C", 0.4979, 0.3331, 0.0145], ["C", 0.6671, 0.6688, 0.0141], ["C", 0.8324, 0.9994, 0.0136], ["C", 0.6669, 0.1686, 0.0143], ["C", 0.8316, 0.5018, 0.0139], ["C", 0.0005, 0.8338, 0.0141], ["C", 0.9988, 0.3353, 0.0148], ["Si", 0.1664, 0.667, 0.0572], ["Si", 0.3333, 0.0002, 0.0569], ["Si", 0.1664, 0.1669, 0.0571], ["Si", 0.3322, 0.5, 0.0576], ["Si", 0.4996, 0.8337, 0.0569], ["Si", 0.4994, 0.3326, 0.0575], ["Si", 0.6674, 0.6674, 0.0574], ["Si", 0.8331, 0.9996, 0.0572], ["Si", 0.6665, 0.1669, 0.0573], ["Si", 0.833, 0.5003, 0.0571], ["Si", 0.0002, 0.8331, 0.0573], ["Si", 0.9997, 0.3337, 0.0576], ["C", 0.1667, 0.5, 0.0717], ["C", 0.3333, 0.8333, 0.0717], ["C", 0.1667, 1.0, 0.0717], ["C", 0.3333, 0.3333, 0.0717], ["C", 0.5, 0.6667, 0.0717], ["C", 0.5, 0.1667, 0.0717], ["C", 0.6667, 0.5, 0.0717], ["C", 0.8333, 0.8333, 0.0717], ["C", 0.6667, 1.0, 0.0717], ["C", 0.8333, 0.3333, 0.0717], ["C", 0.0, 0.6667, 0.0717], ["C", 0.0, 0.1667, 0.0717], ["Si", 0.1667, 0.5, 0.1149], ["Si", 0.3333, 0.8333, 0.1149], ["Si", 0.1667, 1.0, 0.1149], ["Si", 0.3333, 0.3333, 0.1149], ["Si", 0.5, 0.6667, 0.1149], ["Si", 0.5, 0.1667, 0.1149], ["Si", 0.6667, 0.5, 0.1149], ["Si", 0.8333, 0.8333, 0.1149], ["Si", 0.6667, 1.0, 0.1149], ["Si", 0.8333, 0.3333, 0.1149], ["Si", 0.0, 0.6667, 0.1149], ["Si", 0.0, 0.1667, 0.1149], ["C", 0.1667, 0.6667, 0.1293], ["C", 0.3333, 0.0, 0.1293], ["C", 0.1667, 0.1667, 0.1293], ["C", 0.3333, 0.5, 0.1293], ["C", 0.5, 0.8333, 0.1293], ["C", 0.5, 0.3333, 0.1293], ["C", 0.6667, 0.6667, 0.1293], ["C", 0.8333, 0.0, 0.1293], ["C", 0.6667, 0.1667, 0.1293], ["C", 0.8333, 0.5, 0.1293], ["C", 0.0, 0.8333, 0.1293], ["C", 0.0, 0.3333, 0.1293], ["Si", 0.1667, 0.6667, 0.1724], ["Si", 0.3333, 0.0, 0.1724], ["Si", 0.1667, 0.1667, 0.1724], ["Si", 0.3333, 0.5, 0.1724], ["Si", 0.5, 0.8333, 0.1724], ["Si", 0.5, 0.3333, 0.1724], ["Si", 0.6667, 0.6667, 0.1724], ["Si", 0.8333, 0.0, 0.1724], ["Si", 0.6667, 0.1667, 0.1724], ["Si", 0.8333, 0.5, 0.1724], ["Si", 0.0, 0.8333, 0.1724], ["Si", 0.0, 0.3333, 0.1724], ["C", 1.0, 0.5, 0.1866], ["C", 0.1667, 0.8333, 0.1866], ["C", 0.0, 0.0, 0.1866], ["C", 0.1667, 0.3333, 0.1866], ["C", 0.3333, 0.6667, 0.1866], ["C", 0.3333, 0.1667, 0.1866], ["C", 0.5, 0.5, 0.1866], ["C", 0.6667, 0.8333, 0.1866], ["C", 0.5, 1.0, 0.1866], ["C", 0.6667, 0.3333, 0.1866], ["C", 0.8333, 0.6667, 0.1866], ["C", 0.8333, 0.1667, 0.1866], ["Si", 1.0, 0.5, 0.2299], ["Si", 0.1667, 0.8333, 0.2299], ["Si", 0.0, 0.0, 0.2299], ["Si", 0.1667, 0.3333, 0.2299], ["Si", 0.3333, 0.6667, 0.2299], ["Si", 0.3333, 0.1667, 0.2299], ["Si", 0.5, 0.5, 0.2299], ["Si", 0.6667, 0.8333, 0.2299], ["Si", 0.5, 1.0, 0.2299], ["Si", 0.6667, 0.3333, 0.2299], ["Si", 0.8333, 0.6667, 0.2299], ["Si", 0.8333, 0.1667, 0.2299], ["C", 0.1667, 0.6667, 0.2443], ["C", 0.3333, 0.0, 0.2443], ["C", 0.1667, 0.1667, 0.2443], ["C", 0.3333, 0.5, 0.2443], ["C", 0.5, 0.8333, 0.2443], ["C", 0.5, 0.3333, 0.2443], ["C", 0.6667, 0.6667, 0.2443], ["C", 0.8333, 0.0, 0.2443], ["C", 0.6667, 0.1667, 0.2443], ["C", 0.8333, 0.5, 0.2443], ["C", 0.0, 0.8333, 0.2443], ["C", 0.0, 0.3333, 0.2443], ["H", 0.1667, 0.6667, 0.2687], ["H", 0.3333, 0.0, 0.2687], ["H", 0.1667, 0.1667, 0.2687], ["H", 0.3333, 0.5, 0.2687], ["H", 0.5, 0.8333, 0.2687], ["H", 0.5, 0.3333, 0.2687], ["H", 0.6667, 0.6667, 0.2687], ["H", 0.8333, 0.0, 0.2687], ["H", 0.6667, 0.1667, 0.2687], ["H", 0.8333, 0.5, 0.2687], ["H", 0.0, 0.8333, 0.2687], ["H", 0.0, 0.3333, 0.2687], ["B", 0.5294, 0.5227, 0.9364], ["Sc", 0.9039, 0.1897, 0.8118], ["O", 0.6664, 0.84, 0.9612], ["Sc", 0.362, 0.4508, 0.6991], ["O", 0.0335, 0.1773, 0.8439], ["O", 0.9887, 0.4063, 0.896], ["O", 0.6003, 0.5834, 0.788], ["O", 0.6105, 0.3189, 0.8541], ["Sc", 0.0295, 0.3248, 0.6909], ["Sc", 0.4032, 0.187, 0.8038], ["O", 0.3339, 0.6627, 0.6632], ["O", 0.9872, 0.1068, 0.709], ["O", 0.9231, 0.3908, 0.7272], ["O", 0.8167, 0.618, 0.7171], ["O", 0.2118, 0.5231, 0.8458], ["O", 0.6778, 0.8498, 0.6627], ["B", 0.853, 0.6848, 0.8666], ["O", 0.0139, 0.0179, 0.6605], ["O", 0.8692, 0.7709, 0.7729], ["O", 0.7774, 0.6819, 0.8404], ["B", 0.5438, 0.6191, 0.7624], ["O", 0.3258, 0.9778, 0.9041], ["O", 0.5435, 0.7369, 0.8297], ["Sc", 0.0943, 0.17, 0.9335], ["Sc", 0.1276, 0.4905, 0.9347], ["O", 0.278, 0.0107, 0.8337], ["O", 0.006, 0.9922, 0.962], ["O", 0.5004, 0.4001, 0.9201], ["O", 0.1434, 0.9924, 0.7364], ["O", 0.2024, 0.6725, 0.9081], ["Sc", 0.7131, 0.0626, 0.9302], ["O", 0.5734, 0.7627, 0.7655], ["Sc", 0.0959, 0.5921, 0.8707], ["O", 0.3386, 0.1581, 0.6599], ["Sc", 0.3147, 0.8043, 0.689], ["B", 0.8904, 0.3162, 0.7551], ["O", 0.6559, 0.3291, 0.9629], ["O", 0.648, 0.3487, 0.7319], ["O", 0.7455, 0.9479, 0.8472], ["O", 0.1973, 0.4755, 0.7178], ["O", 0.2738, 0.6564, 0.7814], ["B", 0.1805, 0.8721, 0.8247], ["O", 0.9041, 0.8596, 0.7026], ["O", 0.8865, 0.5762, 0.8721], ["O", 0.3408, 0.9901, 0.715], ["O", 0.1546, 0.3385, 0.9623], ["Sc", 0.6668, 0.9923, 0.6886], ["O", 0.5044, 0.0185, 0.9606], ["B", 0.9714, 0.0001, 0.6891], ["O", 0.3413, 0.1664, 0.7637], ["Sc", 0.4785, 0.0799, 0.8634], ["O", 0.995, 0.3368, 0.7753], ["O", 0.1803, 0.3407, 0.6633], ["O", 0.4837, 0.8204, 0.7185], ["O", 0.1664, 0.8339, 0.9607], ["Sc", 0.7316, 0.5212, 0.7624], ["O", 0.6395, 0.171, 0.9022], ["O", 0.897, 0.0789, 0.9094], ["Sc", 0.7374, 0.8057, 0.8059], ["Sc", 0.341, 0.8317, 0.9345], ["Sc", 0.57, 0.4795, 0.8336], ["O", 0.0007, 0.5029, 0.963], ["O", 0.4952, 0.9002, 0.8552], ["Sc", 0.3336, 0.7026, 0.8218], ["O", 0.6544, 0.3278, 0.6638], ["O", 0.9812, 0.473, 0.6654], ["O", 0.841, 0.6601, 0.6653], ["O", 0.8388, 0.1693, 0.9633], ["O", 0.373, 0.1992, 0.8893], ["O", 0.6496, 0.3763, 0.802], ["O", 0.4927, 0.9898, 0.6637], ["O", 0.3621, 0.3357, 0.8196], ["O", 0.8061, 0.2944, 0.8334], ["B", 0.5879, 0.8393, 0.7379], ["O", 0.2442, 0.3252, 0.9023], ["B", 0.6653, 0.2819, 0.8246], ["Sc", 0.9295, 0.0027, 0.8726], ["O", 0.8362, 0.1667, 0.6644], ["B", 0.9751, 0.7395, 0.784], ["B", 0.5948, 0.8648, 0.8464], ["O", 0.1812, 0.7576, 0.8385], ["Sc", 0.7942, 0.3511, 0.8786], ["O", 0.4948, 0.5075, 0.9657], ["B", 0.8534, 0.7176, 0.6943], ["Sc", 0.5022, 0.2073, 0.9362], ["Sc", 0.9201, 0.9662, 0.747], ["B", 0.3914, 0.354, 0.8956], ["O", 0.5555, 0.1326, 0.8192], ["O", 0.3189, 0.6635, 0.9618], ["O", 0.8996, 0.7968, 0.8872], ["Sc", 0.8132, 0.4549, 0.6917], ["O", 0.864, 0.0104, 0.7885], ["O", 0.5069, 0.5419, 0.7371], ["O", 0.7463, 0.2264, 0.7617], ["O", 0.5447, 0.8553, 0.9186], ["O", 0.1261, 0.0262, 0.9051], ["Sc", 0.1329, 0.5724, 0.7501], ["B", 0.2717, 0.1425, 0.7372], ["Sc", 0.4662, 0.1778, 0.6913], ["O", 0.9511, 0.6056, 0.7766], ["O", 0.8439, 0.6833, 0.9617], ["B", 0.2069, 0.9074, 0.7272], ["O", 0.7284, 0.9385, 0.7308], ["O", 0.4466, 0.45, 0.8708], ["Sc", 0.2371, 0.3543, 0.8524], ["O", 0.1542, 0.7612, 0.7283], ["O", 0.1736, 0.8226, 0.6629], ["O", 0.0823, 0.8491, 0.8016], ["O", 0.4931, 0.4904, 0.6644], ["O", 0.6327, 0.1406, 0.7131], ["B", 0.5881, 0.7745, 0.9347], ["Sc", 0.9943, 0.8239, 0.9361], ["B", 0.6693, 0.2322, 0.7362], ["O", 0.3276, 0.1692, 0.9612], ["O", 0.3161, 0.2407, 0.7146], ["O", 0.5747, 0.6514, 0.9219], ["B", 0.2658, 0.0637, 0.8994]]}, "definitions": "The barrier for holes is the channel's valence edge less the insulator's, and that for electrons is the insulator's conduction edge less the channel's. By our own rule, the glass's valence edge passes over one filled level for every 20 anions, which in oxides usually puts it 0.2 to 0.7 eV under the highest, and with nitrogen can put it further. Its conduction edge passes over up to as many empty levels that are spread over fewer than ten atoms.", "run_times": ["r²SCAN and HSE06 on the channel's crystal (8 atoms): 8 s on 16 vCPUs (Intel Xeon).", "melt, quench and vibrations of the glass with PET-MAD, 6 runs (115 atoms): 1,455 to 3,035 s each on 4 vCPUs (AMD EPYC, Intel Xeon).", "r²SCAN relaxation of the glass in the DFT code, 6 runs (115 atoms): 181 to 1,124 s each on 16 vCPUs (AMD EPYC, Intel Xeon).", "levels of the glass in the DFT code, once with HSE06 and twice with dielectric-dependent PBE0, 6 runs (115 atoms): 339 to 747 s each on 16 vCPUs (AMD EPYC, Intel Xeon).", "melt and quench of the insulator on the channel with PET-MAD, 10 runs (285 atoms): 635 to 2,278 s each on 16 vCPUs (AMD EPYC, Intel Xeon).", "r²SCAN relaxation of the stack in the DFT code, 10 runs (381 atoms): 304 to 565 s each on 16 vCPUs (AMD EPYC, Intel Xeon)."]}